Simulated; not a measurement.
{"formula": "Ba2Zn5Si3", "space_group": "P4mm", "property": "electric field gradients and quadrupole couplings", "method": {"name": "r²SCAN", "program": "dft", "known_error": "In our tests on 74 crystals, 83 quadrupole couplings of various elements lay typically 10% from the measured ones, and within 25% four times in five, though small ones can be far off."}, "notes": ["The gradients are for atoms at rest. Vzz is the tensor's principal value of largest size. A coupling is the size of eQVzz/h, for the isotope's tabulated quadrupole moment Q (Stone, IAEA, INDC(NDS)-0833, 2021). A site's number counts its element's sites in the structure's order."], "caution": "Some of these results are doubtful; see the notes after them.", "structure": {"cell": {"a": 4.414, "c": 10.62}, "sites": [["Ba", "1a", 0, 0, 0], ["Ba", "1b", 0.5, 0.5, 0.4884], ["Zn", "1a", 0, 0, 0.6145], ["Zn", "2c", 0.5, 0, 0.2421], ["Zn", "2c", 0.5, 0, 0.7492], ["Si", "1a", 0, 0, 0.3703], ["Si", "1b", 0.5, 0.5, 0.1138], ["Si", "1b", 0.5, 0.5, 0.8785]], "relaxed_in": "r²SCAN", "starting_structure": "a guess, made by putting other elements into another crystal's structure, and relaxing or resizing it with learned potentials"}, "values": {"sites": {"Ba1": {"Vzz_1e21_V_per_m2": 5.05, "asymmetry": 0.0, "isotope": "137Ba", "quadrupole_coupling_size_MHz": 28.8, "highest_NQR_line_MHz": 14.4}, "Ba2": {"Vzz_1e21_V_per_m2": 4.98, "asymmetry": 0.0, "isotope": "137Ba", "quadrupole_coupling_size_MHz": 28.4, "highest_NQR_line_MHz": 14.2}, "Zn1": {"Vzz_1e21_V_per_m2": -2.45, "asymmetry": 0.0, "Vzz_axis": "along c (towards a neighbouring Si)", "isotope": "67Zn", "quadrupole_coupling_size_MHz": 7.23, "highest_NQR_line_MHz": 2.17}, "Zn2": {"Vzz_1e21_V_per_m2": -2.14, "asymmetry": 0.24, "Vzz_axis": "along c", "isotope": "67Zn", "quadrupole_coupling_size_MHz": 6.3, "highest_NQR_line_MHz": 1.87}, "Zn3": {"Vzz_1e21_V_per_m2": -3.32, "asymmetry": 0.86, "Vzz_axis": "along c", "isotope": "67Zn", "quadrupole_coupling_size_MHz": 9.8, "highest_NQR_line_MHz": 2.65}, "Si1": {"Vzz_1e21_V_per_m2": 0.37, "asymmetry": 0.0}, "Si2": {"Vzz_1e21_V_per_m2": 2.16, "asymmetry": 0.0}, "Si3": {"Vzz_1e21_V_per_m2": 2.76, "asymmetry": 0.0}}}, "ground_state": {"method": "r²SCAN", "program": "dft", "energy_above_hull_meV_per_atom": 31, "magnetic_order": "none"}, "notes_on_the_results": {"notes": ["At Ba1, Ba2, Si1, Si2 and Si3, a coarser mesh of k-points may change the gradient by up to a quarter, or by 0.04 × 10²¹ V/m² where it is small.", "Where the asymmetry is near 1, Vzz's sign and axis say little."]}, "run_times": {"this_property": ["r²SCAN single point with electric field gradients, 2 runs (10 atoms): 16 s (968 k-points) and 22 s (1,960 k-points) on 16 vCPUs (AMD EPYC)."]}}